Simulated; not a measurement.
{"formula": "LaOF", "space_group": "R-3m", "property": "point defect", "of": {"defect": "interstitial La"}, "method": {"name": "HSE06 supercell at one k-point, with the atoms held where r²SCAN left them after a search in PBEsol, and corrected for its size", "program": "VASP 6.6.1, with our DFT code for the band gap and the permittivities, and pydefect 0.10.1 for the correction"}, "notes": ["Charges from +3 to −1 were calculated, in a supercell of 66 atoms whose images lie 10.7 Å apart. There, at one mean-value k-point, away from Γ, VASP relaxed 13 defect structures with PBEsol, and then, with r²SCAN, the best at each charge that the defect held. A relaxation stops, often at its first step in the second functional, once it is predicted to gain under 4 meV more in the first or 8 meV in the second, and that gain is counted. One that runs out of steps may have up to 50 meV left. The size correction (after Kumagai and Oba) uses a static permittivity of 12.7 to 14.7 by axis.", "VASP then ran HSE06 on five of the defect's structures and on the perfect cell, with the atoms held. Those are the states that were stable in r²SCAN or might become so, with any other spin that lay lowest in PBEsol but that neither of the two could hold, and the hybrid hasn't tested any other charge. The valence-band top is the perfect cell's highest level, moved by r²SCAN's step from its k-point to the true top, and the gap of 5.9 eV is HSE06's by our DFT code.", "Where La has a partly filled d or f shell, its levels are less sure, since its structures and spins come from semilocal functionals, and a hybrid too can misplace such a shell. Much of the conduction-band bottom lies on La, whose 4f levels r²SCAN misplaces, so the defect's levels are less sure than usual.", "Each charge's spin was chosen at a k-point that splits degenerate levels, and in PBEsol unless another came close there, so a higher one may be the true one. Only its likeliest places were calculated, so a lower one may have been missed. Only the nearest neighbours are listed, so longer bonds may be left out.", "The remaining notes are on the crystal's structure and ground state.", "The gap in r²SCAN is typically 20 to 30% too narrow, by our tests."], "caution": "Some of these results are doubtful; see the notes after them.", "structure": {"cell": {"a": 4.049, "c": 20.224}, "sites": [["La", "6c", 0, 0, 0.2419], ["O", "6c", 0, 0, 0.1228], ["F", "6c", 0, 0, 0.3706]], "relaxed_in": "r²SCAN", "starting_structure": "a calculated one from the Materials Project"}, "values": {"host_band_gap_eV": 5.85, "stable_charges": null, "transition_levels": [{"charges": "+3/+2", "above_valence_band_eV": null, "below_conduction_band_eV": null}, {"charges": "+2/+1", "above_valence_band_eV": null, "below_conduction_band_eV": null}, {"charges": "+1/0", "above_valence_band_eV": null, "below_conduction_band_eV": null}, {"charges": "0/-1", "above_valence_band_eV": null, "below_conduction_band_eV": null}]}, "ground_state": {"method": "r²SCAN", "program": "our DFT code", "energy_above_hull_meV_per_atom": 0, "magnetic_order": "none"}, "notes_on_the_results": {"notes": ["The study in r²SCAN has these doubts. At a charge of +2 the electron settles on La, whose empty 4f levels r²SCAN puts too low, so that charge's energy and levels aren't settled. At a charge of +1 the electron settles on La, whose empty 4f levels r²SCAN puts too low, so that charge's energy and levels aren't settled. At a charge of 0 the electron settles on La, whose empty 4f levels r²SCAN puts too low, so that charge's energy and levels aren't settled. Whether a charge more negative than +2 is stable isn't known, since that turns on an energy that this method can't give. The hybrid ran only on its structures, so a level beside a charge of +2, +1 and 0 isn't settled here either.", "As the Fermi level rises through the gap, the defect's charge seems to go from +3 to +2, then +1, then 0, then −1. (+3/+2) isn't settled, and came out 3.76 eV above the valence-band top and 2.09 eV below the conduction-band bottom. (+2/+1) isn't settled, and came out 4.07 eV above the valence-band top and 1.78 eV below the conduction-band bottom. (+1/0) isn't settled, and came out 5.05 eV above the valence-band top and 0.80 eV below the conduction-band bottom. (0/−1) isn't settled, and came out 5.38 eV above the valence-band top and 0.47 eV below the conduction-band bottom.", "Counting from the valence-band top, the study from r²SCAN's energies, in the same gap, has (+3/+2) at 3.68 eV; (+2/+1) at 3.92 eV; (+1/0) at 4.86 eV; (0/−1) at 5.13 eV. Not all of that study's levels are settled.", "At a charge of +3, it has 2 O at 2.36 Å and 6 F at 2.41 Å. At a charge of +2, with one unpaired electron and 53% of the atoms' spin on one La, it has 2 O at 2.43 Å and 6 F at 2.44 Å. At a charge of +1, with two unpaired electrons and 50% of the atoms' spin on one La, it has 6 F at 2.48 Å and 2 O at 2.49 Å. At a charge of 0, with one unpaired electron and 49% of the atoms' spin on one La, it has 2 O at 2.49 Å and 6 F at 2.49 Å. At a charge of −1, it has 2 O at 2.49 Å and 6 F at 2.50 Å.", "HSE06 often makes so wide a gap too narrow, by a few tenths of an eV or, in the widest, by over 2 eV, so levels may lie further from one edge or both than is given, and one just inside the true gap may be missed."], "on_the_method": {"known_error": "This sort of defect wasn't checked systematically, but donors' levels deeper than 0.1 eV were 0.3 eV from measured ones on average, and anion vacancies' 0.5 eV."}}, "run_times": {"this_property": ["Our DFT code, r²SCAN single point (6 atoms, 108 k-points): 5 s on 4 vCPUs (AMD EPYC).", "Our DFT code, HSE06 single point with band energies (6 atoms, 64 k-points, bands at 1 k-point): 16 s on 16 vCPUs (AMD EPYC).", "Our DFT code, r²SCAN single point with band energies (6 atoms, 196 k-points, bands at 4 k-points): 5 s on 4 vCPUs (AMD EPYC).", "Our DFT code, r²SCAN DFPT Γ-point phonons, permittivity and Born charges with their ground state (6 atoms, 108 k-points, further k-points of its own for the field's response): 23 s on 4 vCPUs (AMD EPYC).", "pydefect, finite-size charge corrections, 20 runs: 2 to 3 s each on 4 vCPUs, summing to 44 s.", "Its runs, timed or not, include those on the perfect crystal, and the semilocal search for the defect's structures."]}}